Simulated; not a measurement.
{"formula": "C6H18Cl4P2Re", "space_group": "P2_1/c", "property": "relaxed structure and formation energy", "method": {"name": "r²SCAN+rVV10", "program": "dft", "known_error": "On molecular and organic crystals with hydrogen in our tests, none with a Hubbard U, it put 14 formation energies 0.1 eV per atom below their measured enthalpies, and made volumes 5% too small, on average. Its competing phases and elements may have used any of our builds. Put on one zero, their energies agreed within 0.13 meV per atom in nine of ten, but about one magnetic run in fifty ended in another state."}, "notes": ["The values with spin–orbit coupling rest on a further run, with no atom moved and the spins started along c. All the others leave it out.", "The hull is built from a list of measured and predicted phases of these elements, in the same method. Most of those were relaxed by a learned potential and then loosely by DFT, which in a few left the potential's cell as it was.", "In our tests the cohesive energies of 22 transition metals missed by 0.4 eV per atom on average, and a compound carries its elements' errors in proportion.", "The formation energy leaves out zero-point energy, which matters with so much hydrogen.", "The cohesive energy is relative to free atoms, and not to free molecules.", "The groups are judged by their atoms' distances, and leave out bonds to metals.", "A label such as C1 counts that element's sites, in the structure's order.", "Our list of phases has no other structure of this formula, so none was compared.", "Without a U, the gap in r²SCAN+rVV10 of a compound with moments on an open d shell can be several times too narrow.", "With spin–orbit coupling a gap in r²SCAN+rVV10 is usually too narrow, so it needn't be nearer the real one than the gap without.", "The magnetic orders were compared without spin–orbit coupling, which is strong on Re, and can change which is lowest.", "r²SCAN+rVV10 can choose the wrong magnetic order, or give one to a crystal that really has none."], "caution": "Some of these results are doubtful; see the notes after them.", "structure": {"cell": {"a": 6.497, "b": 8.425, "c": 13.117, "beta": 100.37}, "sites": [["Re", "2a", 0, 0, 0], ["C", "4e", 0.0027, 0.1284, 0.6344], ["C", "4e", 0.325, 0.1601, 0.2323], ["C", "4e", 0.3697, 0.1721, 0.5448], ["P", "4e", 0.1838, 0.2211, 0.1067], ["H", "4e", 0.095, 0.5922, 0.9384], ["H", "4e", 0.096, 0.6777, 0.8145], ["H", "4e", 0.089, 0.0267, 0.672], ["H", "4e", 0.2139, 0.1056, 0.2749], ["H", "4e", 0.2913, 0.1344, 0.4681], ["H", "4e", 0.3984, 0.2619, 0.2757], ["H", "4e", 0.4275, 0.0681, 0.5911], ["H", "4e", 0.4434, 0.073, 0.2217], ["H", "4e", 0.4992, 0.2499, 0.5357], ["Cl", "4e", 0.1855, 0.6951, 0.6072], ["Cl", "4e", 0.2514, 0.5044, 0.393]], "relaxed_in": "r²SCAN+rVV10", "before_relaxation": {"source": "a measured one from the Crystallography Open Database", "space_group": "P2_1/c", "cell": {"a": 6.601, "b": 8.426, "c": 13.432, "beta": 100.71}, "sites": [["Re", "2a", 0, 0, 0], ["C", "4e", 0.0091, 0.136, 0.6404], ["C", "4e", 0.3306, 0.152, 0.2282], ["C", "4e", 0.3612, 0.1732, 0.5473], ["P", "4e", 0.1837, 0.2154, 0.1078], ["H", "4e", 0.0764, 0.5955, 0.9209], ["H", "4e", 0.0778, 0.6833, 0.8167], ["H", "4e", 0.0879, 0.0497, 0.6765], ["H", "4e", 0.2426, 0.0911, 0.2644], ["H", "4e", 0.2904, 0.1358, 0.4817], ["H", "4e", 0.3829, 0.2443, 0.268], ["H", "4e", 0.4132, 0.0831, 0.5893], ["H", "4e", 0.4451, 0.0865, 0.217], ["H", "4e", 0.4754, 0.2409, 0.5384], ["Cl", "4e", 0.1815, 0.6999, 0.6013], ["Cl", "4e", 0.2466, 0.5001, 0.3968]]}}, "values": {"formation_energy_eV_per_atom": -0.382, "energy_above_hull_meV_per_atom": 3, "cohesive_energy_eV_per_atom": 3.89, "band_gap_eV": 1.51, "gap_is_direct": false, "least_direct_gap_eV": 2.27, "density_g_per_cm3": 2.26, "volume_Å3_per_atom": 11.39, "magnetic_order": "ferromagnetic", "kind_of_order_is_decided_in_this_method": false, "net_moment_μB_per_formula_unit": 3.0, "formation_energy_with_spin_orbit_eV_per_atom": -0.379, "band_gap_with_spin_orbit_eV": 1.39, "covalent_groups_of_non_metals_per_formula_unit": {"C3H9P": 2}, "dimensions_of_bonding": 0, "is_polar": false, "nearest_neighbours_Å": {"C–H": 1.09, "C–P": 1.81, "Re–Cl": 2.34}, "neighbours": {"Re": "4 Cl (2 at 2.34 and 2 at 2.35 Å) and 2 P at 2.50 Å [ReCl₄P₂ octahedron]", "C1, C2 and C3": "3 H at 1.09 Å and 1 P at 1.81 Å", "P": "3 C at 1.81 Å and 1 Re at 2.50 Å", "H1, H2, H3, H4, H5, H6, H7, H8 and H9": "1 C at 1.09 Å", "Cl1 and Cl2": "1 Re at 2.34 to 2.35 Å"}, "lowest_mixture_of_other_formulas": [{"formula": "C4H12PCl", "space_group": "P6_3mc", "share_of_atoms": 0.871, "formation_energy_eV_per_atom": -0.318, "structure_is_by_analogy": true}, {"formula": "ReCl3", "space_group": "R-3m", "share_of_atoms": 0.104, "formation_energy_eV_per_atom": -0.916, "structure_is_from": "the Materials Project"}, {"formula": "Re2P5", "space_group": "P-1", "share_of_atoms": 0.021, "formation_energy_eV_per_atom": -0.446, "structure_is_from": "the Materials Project"}, {"formula": "PCl3", "space_group": "P2_12_12_1", "share_of_atoms": 0.003, "formation_energy_eV_per_atom": -0.875, "structure_is_by_analogy": true}], "energy_above_that_mixture_meV_per_atom": 3}, "measured": ["Measured at 213 K: a = 6.601 Å, b = 8.426 Å, c = 13.432 Å and β = 100.71° (Cotton et al., Inorganic Chemistry, 2001; COD 4320720). The relaxed volume is 3.8% smaller. In the measured cell, the relaxed fractional coordinates put every atom but H within 0.11 Å of its measured place, and every H within 0.29 Å. A measured place of H is often rough, above all where it was found with X-rays, which hardly see H and put it too near the atom that it is bonded to.", "Measured: volume 11.84 Å³/atom (213 K, diffraction)."], "notes_on_the_results": {"notes": ["DFT reaches this structure both by itself and after a learned potential has taken the relaxation's first steps. No distortion of lower symmetry was looked for, except any that an order of spins or orbitals brings, so the crystal may be unstable against one.", "Another state ties with parallel spins, which are shown by convention.", "The lowest orders that were compared lie within 1 meV per magnetic atom of each other, so in this method the crystal would order only below about 10 K, if at all, unless other pairs of spins couple more strongly.", "The strongest bonds, judged by their lengths, form separate ReC₆P₂H₁₈Cl₄ groups, and the shortest contact between those is H–H at 2.29 Å. Between atoms other than H it is C–C at 3.66 Å.", "The formation energy is relative to hcp Re, graphite, black P (measured enthalpies usually start from red P or else from white P, which lies higher), H₂ molecules and Cl₂ molecules.", "The relaxed crystal is itself among the listed phases, and the Materials Project or the COD lists a sample in its space group.", "The magnetic order is undecided, since the lowest states are too close to rank with confidence.", "The gap depends on the order: in r²SCAN+rVV10 and on the same k-points, another state, with opposed spins and no net moment, has a gap that is 0.06 eV wider.", "The band gap runs from the top of the valence bands at the zone-boundary point k = (0.5, 0, 0) in the majority spin to the bottom of the conduction bands at the zone-boundary point k = (0.5, 0, 0) in the other. The least direct gap within one spin lies at Γ. Here k is in the reciprocal axes of the conventional cell."]}, "run_times": {"relaxation_and_ground_state": ["The learned potential PET-MAD, first guess at the structure, which DFT may not use (62 atoms): 34 s on 4 vCPUs (AMD EPYC).", "r²SCAN+rVV10 single point, 11 runs: from 8 s (62 atoms, 12 k-points, spin-polarised, light settings) to 20 s (62 atoms, 18 k-points, spin-polarised, light settings) on 16 vCPUs, summing to 2.3 min.", "r²SCAN+rVV10 relaxation, 5 runs (spin-polarised): from 22 s (62 atoms, 72 k-points, 2 steps) to 1.9 min (124 atoms, 36 k-points, 2 steps) on 16 vCPUs, summing to 5.1 min.", "r²SCAN+rVV10 single point with band energies, 4 runs (62 atoms, spin-polarised): from 16 s (12 k-points, bands at 17 k-points) to 76 s (72 k-points, bands at 63 k-points) on 16 vCPUs, summing to 2.5 min.", "r²SCAN+rVV10+SOC single point with band energies, 2 runs (62 atoms, 12 k-points): 36 s (bands at 17 k-points) and 37 s (with a search for the band edges over many further k-points) on 16 vCPUs.", "Together these used 3.0 vCPU-hours."]}}